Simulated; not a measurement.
{"material": "NbRh on ZnO(10-10)", "family": "contacts to zinc oxide and gallium oxide", "design": {"semiconductor": "ZnO", "face": "(10-10)", "contact": "NbRh"}, "name": "NbRh on ZnO(10-10)", "semiconductor": "ZnO", "semiconductor_face": "(10-10)", "contact": "NbRh", "contact_structure": "relaxed from COD 2310202", "contact_space_group": "P4/mmm", "spin": "none, so any magnetic order is left out", "terminating_element": null, "segregated_element": null, "method": "Periodic cells of alternating semiconductor and contact, each with two interfaces and its own orientation of the contact, which takes the strain. The learned potential PET-MAD chose each cell's endings and arrangement. Our DFT code then relaxed all but the semiconductor's middle in r²SCAN (PAW, 480 eV). A barrier joins r²SCAN's Fermi level to the bulk's HSE06 band edges through the electrostatic potential in that middle, with spin–orbit coupling in the valence edge. It and the interface energy are means of the cell's two interfaces. The interface energy is against the bulk semiconductor and the strained contact, whose strain energy is the learned potential's, at the chemical potentials given, which are in the middle of any range that is left free, and against the pure element for any added atoms. That with no reservoir has each cell at the potentials that favour it least, of those that the two crystals allow. A relaxation has settled once its forces are under 0.12 eV/Å and the next step promises under 0.03 eV, or once they are under 0.35 eV/Å and two steps have gained under 0.03 eV.", "check_against_measurements": {"summary": "This method failed its comparison with measurements on such contacts. Against published electron barriers of 28 contacts on ZnO and β-Ga₂O₃, it was 0.57 eV off (root mean square), and 0.28 eV too low on average. The difference between two contacts was 0.75 eV off, which is worse than the 0.25 eV of predicting none, as it makes barriers vary with the metal far more than measured ones do. Compounds and interface energies are unchecked. That comparison came before the search was made to favour stoichiometric faces, and a rerun of most of its cases was still worse than predicting none. The calculated gaps of ZnO and β-Ga₂O₃ are only 2.50 and 4.19 eV, against a measured 3.35 (as quoted in Allen's thesis, University of Canterbury, 2008) and 4.88 (as quoted by Mock et al., Physical Review B 96, 245205, 2017), so hole barriers are probably too low. So these values are this method's, and aren't known to be a real contact's.", "properties": {}}, "notes": ["with one cell, the barrier is that of the arrangement found, and another search could give a different one", "every interface is clean and at 0 K; the search lets the outer 3 to 4 Å of each crystal mix, which for a reactive metal can take up most or all of the contact, as that may be only 11 Å thick", "the search is short and can miss the lowest arrangement, and the barriers have no image lowering or band bending", "the k-mesh is shifted to leave out the zone's centre, so states at a band's very edge aren't sampled; a negative barrier means that the Fermi level lies in the band, and its size is rough", "VASP supplied the band edges' small steps from the k-mesh to the true extrema, and the spin–orbit shift", "in choosing the cells, any more or less O than a stoichiometric face has was priced at whichever end of the semiconductor's range of chemical potentials favours it least"], "caution": "Some of these results are doubtful; see the notes after them.", "electron_barrier_eV": -0.41, "hole_barrier_eV": 2.91, "hse06_band_gap_eV": 2.5, "interface_energy_J_per_m2": 0.72, "interface_energy_with_no_reservoir_J_per_m2": 0.79, "values_are": "means over the cells", "cells_without_a_result": 0, "barrier_standard_error_eV": 0.27, "barrier_standard_error_is": "from the 0.27 eV by which such a contact's cells usually scatter", "chemical_potentials_against_the_elements_eV": {"Zn": -1.64, "O": -1.64, "Nb": -0.45, "Rh": -0.45}, "cells": [{"contact_face": "(101)", "contact_strains_percent": [-0.5, -6.5], "area_angstrom2": 50.8, "formula": "Nb23O42Rh24Zn42", "electron_barrier_eV": -0.41, "hole_barrier_eV": 2.91, "interface_energy_J_per_m2": 0.72, "rough_electron_barriers_at_the_semiconductors_upper_and_lower_faces_from_the_field_in_its_middle_eV": [-0.55, -0.27], "k_mesh": [6, 4, 1], "largest_force_eV_per_angstrom": 0.111, "relaxation_settled": true, "thickest_mixed_layer_angstrom": 0.0, "contact_atoms": 47, "contact_atoms_over_3.6_angstrom_from_the_semiconductors": 32, "structure_from_the_learned_potential": {"lattice_angstrom": [[0.0, 5.226, 0.0], [-9.716, 0.0, 0.0], [3.013, -0.935, 34.583]], "species": ["Rh", "Rh", "Nb", "Nb", "Nb", "Nb", "Rh", "Rh", "Rh", "Rh", "Rh", "Rh", "Nb", "Nb", "Nb", "Nb", "O", "O", "Zn", "Zn", "Zn", "O", "O", "Zn", "Zn", "O", "O", "Zn", "O", "O", "O", "Zn", "Zn", "Zn", "Zn", "O", "Zn", "O", "Zn", "O", "Zn", "O", "Zn", "O", "Zn", "O", "Zn", "O", "Zn", "O", "Zn", "O", "Zn", "O", "Zn", "O", "Zn", "O", "Zn", "O", "Zn", "O", "Zn", "O", "Zn", "O", "Zn", "O", "Zn", "O", "Zn", "O", "Zn", "O", "Zn", "O", "Zn", "O", "Zn", "O", "Zn", "O", "Zn", "Zn", "Zn", "O", "O", "O", "Zn", "Zn", "O", "O", "O", "Zn", "O", "O", "Zn", "Zn", "Zn", "O", "Nb", "Nb", "Nb", "Rh", "Rh", "Rh", "Rh", "Rh", "Nb", "Nb", "Rh", "Nb", "Nb", "Rh", "Rh", "Nb", "Nb", "Nb", "Nb", "Rh", "Rh", "Rh", "Rh", "Nb", "Nb", "Nb", "Nb", "Rh", "Rh", "Rh", "Rh"], "cartesian_positions_angstrom": [[-1.888, 1.825, -14.126], [-9.132, 3.126, -14.116], [-4.315, 2.856, -13.895], [-1.673, 4.437, -13.597], [-6.757, 1.73, -13.502], [-9.025, 0.503, -13.256], [-4.211, 0.308, -13.589], [-6.686, 4.357, -14.036], [-3.106, 3.752, -11.644], [-0.744, 2.225, -11.746], [-7.928, 3.388, -11.636], [-5.268, 2.092, -11.39], [-5.671, 4.682, -11.44], [-0.483, 4.661, -10.85], [-2.879, 1.012, -11.034], [-7.832, 0.962, -10.644], [-6.311, 0.022, -9.516], [-9.291, 0.358, -9.261], [-6.658, 3.133, -9.369], [-9.85, 2.4, -9.312], [-3.568, 3.009, -9.302], [-2.861, 0.961, -9.156], [-0.04, 3.109, -7.516], [-6.436, 5.258, -7.484], [-9.672, 5.091, -7.377], [-6.525, 3.234, -7.455], [-3.286, 3.344, -7.438], [-3.195, 0.091, -7.424], [-8.05, 0.585, -6.543], [-4.846, 0.671, -6.562], [-1.544, 0.605, -6.518], [-1.675, 2.583, -6.537], [-4.898, 2.645, -6.517], [-8.122, 2.556, -6.521], [-4.858, 0.021, -4.658], [-4.862, 3.266, -4.674], [-1.617, -0.01, -4.629], [-1.624, 3.237, -4.698], [-8.092, -0.008, -4.638], [-8.103, 3.238, -4.693], [-6.478, 2.62, -3.74], [-6.478, 0.64, -3.74], [-3.239, 2.62, -3.74], [-3.239, 0.64, -3.74], [0.0, 2.62, -3.74], [0.0, 0.64, -3.74], [-3.239, 0.008, -1.87], [-3.239, 3.253, -1.87], [0.0, 0.008, -1.87], [0.0, 3.253, -1.87], [-6.478, 0.008, -1.87], [-6.478, 3.253, -1.87], [-4.858, 2.62, -0.935], [-4.858, 0.64, -0.935], [-1.619, 2.62, -0.935], [-1.619, 0.64, -0.935], [-8.097, 2.62, -0.935], [-8.097, 0.64, -0.935], [-1.619, 0.008, 0.935], [-1.619, 3.253, 0.935], [-8.097, 0.008, 0.935], [-8.097, 3.253, 0.935], [-4.858, 0.008, 0.935], [-4.858, 3.253, 0.935], [-3.239, 2.62, 1.87], [-3.239, 0.64, 1.87], [0.0, 2.62, 1.87], [0.0, 0.64, 1.87], [-6.478, 2.62, 1.87], [-6.478, 0.64, 1.87], [0.0, 0.008, 3.74], [0.0, 3.253, 3.74], [-6.478, 0.008, 3.74], [-6.478, 3.253, 3.74], [-3.239, 0.008, 3.74], [-3.239, 3.253, 3.74], [-1.614, 2.619, 4.634], [-1.622, 0.644, 4.677], [-8.102, 2.604, 4.62], [-8.097, 0.63, 4.686], [-4.857, 2.604, 4.631], [-4.859, 0.626, 4.712], [-8.106, 5.193, 6.52], [-1.627, 5.23, 6.515], [-4.868, 5.206, 6.566], [-8.105, 3.223, 6.523], [-1.576, 3.256, 6.536], [-4.859, 3.221, 6.557], [-6.502, 2.521, 7.318], [-3.197, 2.607, 7.366], [-6.505, 0.535, 7.503], [-9.719, 0.64, 7.443], [-3.238, 0.645, 7.478], [-9.694, 2.626, 7.456], [-3.105, 3.401, 9.255], [-6.604, 2.565, 9.352], [-0.105, 0.312, 9.329], [-3.059, 0.274, 9.393], [-6.743, 0.45, 9.464], [-9.594, 3.143, 9.42], [-4.849, 3.01, 10.183], [-1.484, 3.037, 10.633], [-8.037, 3.106, 10.853], [-1.516, 0.6, 11.356], [-8.476, 0.288, 11.404], [-5.832, 4.643, 11.574], [-4.065, 1.269, 11.517], [-0.126, 2.358, 12.993], [-5.074, 2.761, 13.305], [-2.802, 3.921, 13.117], [-7.553, 3.919, 13.617], [-0.341, 4.861, 13.477], [-7.372, 1.338, 13.372], [-2.632, 1.38, 13.85], [-5.059, 0.12, 14.009], [-1.376, 2.323, 15.881], [-8.73, 3.397, 16.113], [-3.974, 0.762, 16.258], [-6.468, 4.683, 16.228], [-1.525, 4.889, 15.84], [-8.731, 0.814, 15.47], [-3.826, 3.394, 15.694], [-6.269, 2.133, 15.642], [0.057, 0.419, 18.034], [-7.307, 1.686, 18.083], [-2.346, 4.372, 18.446], [-4.947, 3.029, 18.141], [-0.019, 2.998, 18.704], [-7.322, 4.281, 18.724], [-2.53, 1.757, 18.358], [-4.909, 0.323, 18.74]]}, "structure_relaxed_in_r2scan": {"lattice_angstrom": [[0.0, 5.226, 0.0], [-9.716, 0.0, 0.0], [2.961, -0.367, 34.668]], "species": ["Rh", "Rh", "Nb", "Nb", "Nb", "Nb", "Rh", "Rh", "Rh", "Rh", "Rh", "Rh", "Nb", "Nb", "Nb", "Nb", "O", "O", "Zn", "Zn", "Zn", "O", "O", "Zn", "Zn", "O", "O", "Zn", "O", "O", "O", "Zn", "Zn", "Zn", "Zn", "O", "Zn", "O", "Zn", "O", "Zn", "O", "Zn", "O", "Zn", "O", "Zn", "O", "Zn", "O", "Zn", "O", "Zn", "O", "Zn", "O", "Zn", "O", "Zn", "O", "Zn", "O", "Zn", "O", "Zn", "O", "Zn", "O", "Zn", "O", "Zn", "O", "Zn", "O", "Zn", "O", "Zn", "O", "Zn", "O", "Zn", "O", "Zn", "Zn", "Zn", "O", "O", "O", "Zn", "Zn", "O", "O", "O", "Zn", "O", "O", "Zn", "Zn", "Zn", "O", "Nb", "Nb", "Nb", "Rh", "Rh", "Rh", "Rh", "Rh", "Nb", "Nb", "Rh", "Nb", "Nb", "Rh", "Rh", "Nb", "Nb", "Nb", "Nb", "Rh", "Rh", "Rh", "Rh", "Nb", "Nb", "Nb", "Nb", "Rh", "Rh", "Rh", "Rh"], "cartesian_positions_angstrom": [[-1.678, 1.414, -14.253], [-8.976, 2.813, -14.133], [-4.125, 2.535, -13.606], [-1.593, 4.056, -13.68], [-6.654, 1.461, -13.422], [-8.976, 0.221, -13.32], [-4.054, 0.009, -13.971], [-6.544, 4.066, -14.044], [-2.966, 3.822, -11.525], [-0.722, 2.08, -11.832], [-7.791, 3.355, -11.663], [-5.184, 2.182, -11.122], [-5.536, 4.715, -11.547], [-0.322, 4.526, -10.915], [-2.779, 1.034, -10.924], [-7.801, 1.002, -10.647], [-6.26, 0.25, -9.563], [-9.283, 0.336, -9.292], [-6.713, 3.32, -9.382], [-10.12, 2.258, -9.339], [-3.622, 3.084, -9.241], [-2.647, 1.081, -9.047], [-0.088, 3.098, -7.578], [-6.427, 5.352, -7.505], [-9.674, 5.079, -7.417], [-6.559, 3.339, -7.46], [-3.296, 3.407, -7.38], [-3.172, 0.142, -7.414], [-8.064, 0.62, -6.564], [-4.839, 0.733, -6.562], [-1.51, 0.618, -6.49], [-1.683, 2.596, -6.528], [-4.937, 2.71, -6.524], [-8.165, 2.591, -6.564], [-4.858, 0.036, -4.676], [-4.868, 3.284, -4.66], [-1.613, -0.012, -4.63], [-1.623, 3.24, -4.679], [-8.092, 0.002, -4.667], [-8.108, 3.244, -4.706], [-6.478, 2.62, -3.74], [-6.478, 0.64, -3.74], [-3.239, 2.62, -3.74], [-3.239, 0.64, -3.74], [0.0, 2.62, -3.74], [0.0, 0.64, -3.74], [-3.239, 0.008, -1.87], [-3.239, 3.253, -1.87], [0.0, 0.008, -1.87], [0.0, 3.253, -1.87], [-6.478, 0.008, -1.87], [-6.478, 3.253, -1.87], [-4.858, 2.62, -0.935], [-4.858, 0.64, -0.935], [-1.619, 2.62, -0.935], [-1.619, 0.64, -0.935], [-8.097, 2.62, -0.935], [-8.097, 0.64, -0.935], [-1.619, 0.008, 0.935], [-1.619, 3.253, 0.935], [-8.097, 0.008, 0.935], [-8.097, 3.253, 0.935], [-4.858, 0.008, 0.935], [-4.858, 3.253, 0.935], [-3.239, 2.62, 1.87], [-3.239, 0.64, 1.87], [0.0, 2.62, 1.87], [0.0, 0.64, 1.87], [-6.478, 2.62, 1.87], [-6.478, 0.64, 1.87], [0.0, 0.008, 3.74], [0.0, 3.253, 3.74], [-6.478, 0.008, 3.74], [-6.478, 3.253, 3.74], [-3.239, 0.008, 3.74], [-3.239, 3.253, 3.74], [-1.614, 2.617, 4.645], [-1.622, 0.642, 4.676], [-8.102, 2.602, 4.631], [-8.098, 0.628, 4.679], [-4.858, 2.605, 4.649], [-4.859, 0.625, 4.711], [-8.117, 5.186, 6.52], [-1.642, 5.236, 6.527], [-4.864, 5.208, 6.581], [-8.118, 3.213, 6.53], [-1.589, 3.259, 6.537], [-4.88, 3.222, 6.567], [-6.518, 2.514, 7.346], [-3.209, 2.617, 7.38], [-6.513, 0.533, 7.497], [-9.726, 0.623, 7.452], [-3.244, 0.662, 7.494], [-9.712, 2.602, 7.463], [-3.161, 3.46, 9.227], [-6.644, 2.548, 9.38], [-0.086, 0.278, 9.353], [-2.989, 0.296, 9.425], [-6.805, 0.41, 9.452], [-9.646, 3.115, 9.411], [-4.886, 3.031, 10.165], [-1.579, 2.939, 10.632], [-8.135, 3.105, 10.822], [-1.455, 0.574, 11.4], [-8.428, 0.248, 11.412], [-5.737, 4.728, 11.541], [-3.97, 1.363, 11.54], [-0.064, 2.372, 12.975], [-5.039, 2.808, 13.321], [-2.793, 3.996, 13.032], [-7.468, 3.942, 13.663], [-0.253, 4.848, 13.46], [-7.313, 1.327, 13.401], [-2.577, 1.428, 13.888], [-5.016, 0.181, 14.052], [-1.508, 2.151, 16.143], [-8.8, 3.338, 16.159], [-3.962, 0.745, 16.39], [-6.43, 4.705, 16.24], [-1.462, 4.777, 15.732], [-8.713, 0.791, 15.485], [-3.807, 3.435, 15.656], [-6.256, 2.15, 15.688], [0.154, 0.42, 18.052], [-7.126, 1.746, 18.147], [-2.271, 4.295, 18.297], [-4.694, 3.048, 18.148], [0.039, 2.978, 18.723], [-7.235, 4.315, 18.68], [-2.368, 1.655, 18.789], [-4.837, 0.39, 18.838]]}}], "notes_on_the_results": {"notes": ["at electron barriers under 0.37 eV the Fermi level is inside r²SCAN's own conduction band, whose electrons may hold the barrier up", "the search could add or remove atoms at the chemical potentials given, as if from a reservoir, and the interface energy includes what that gained; had the two crystals been their only source, with pure elements left over, the same cells would give 0.79 J/m², or less if those elements reacted in turn", "in cell 1 the thin contact has sheared, changed its structure or lost its order, as most atoms in its middle have left its crystal's sites, and the interface energy includes what that gained"]}, "run_times": ["structure search with the learned potential PET-MAD (131 atoms): 713 s on 16 vCPUs (AMD EPYC).", "r²SCAN relaxation in our DFT code (131 atoms): 486 s on 16 vCPUs (Intel Xeon).", "r²SCAN single point in our DFT code (131 atoms): 1,032 s on 16 vCPUs (Intel Xeon)."]}